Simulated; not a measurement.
{"formula": "Sr2LaTe3", "space_group": "P-3m1", "property": "orbital make-up of the electronic states", "method": {"name": "r²SCAN+rVV10, with Löwdin's projections of the states", "program": "our DFT code", "known_error": "In our tests on 61 crystals, our DFT code and VASP agreed within 0.05 eV on a centre and 1 point on a share nine times in ten, but another choice of orbitals often changes a share by 10 to 60% of itself, and typically moves a centre by 0.1 eV, or by 0.3 for an early metal's d and 0.7 for a metal's p."}, "notes": ["Our DFT code projects the states on free atoms' orbitals, made orthogonal by Löwdin's method, and our own script averages over energy, so counts and shares are approximate.", "A shell's centre is the mean energy of the middle 80% of its filled states, over all its element's atoms, and its marks are the means around their 10% and 90% points. Its count includes its share of the bonds, so a formally empty shell has one too.", "Energies are from the Fermi level, and states are counted down to −12 eV, or −17 for La 5d, Te 5s and Te 5p. A shell may have gaps between its marks, so its centre is a mean and needn't be a level. Weight in a distant band can pull a mark far out, and the centre too.", "Densities of states are of both spins, and are converged to about 5%, except beside narrow peaks and in dips. Those at the Fermi level are averaged over about 0.1 eV, so beside a steep edge they take in its tail.", "The rest of the states lies in shells that aren't named, such as most elements' outer s, or in no orbital, as between the atoms. Most metals' empty p shells aren't projected on, so their neighbours' counts and shares take in part of that weight.", "The empty d shell of Sr is projected on for the shares, and not for the counts.", "The d shells of Sr and La are wide enough to take in part of the neighbours' states, so their weight in the filled states and at the Fermi level can be too high.", "The f shell of La is empty in the free atom, so its count is mixed in from other states, and its weight in the filled states and at the Fermi level depends much on the projection.", "These states are calculated without spin–orbit coupling, which would split Te 5p."], "structure": {"cell": {"a": 4.627, "c": 11.525}, "sites": [["Sr", "2d", "1/3", "2/3", 0.3324], ["La", "1a", 0, 0, 0], ["Te", "1b", 0, 0, 0.5], ["Te", "2d", "1/3", "2/3", 0.8367]], "relaxed_in": "r²SCAN+rVV10", "starting_structure": "a calculated one from the Open Quantum Materials Database"}, "values": {"filled_shells": {"La 5d": {"electrons_per_atom": 2.2, "centre_eV": null, "lower_mark_eV": null, "upper_mark_eV": -0.2}, "La 4f": {"electrons_per_atom": 0.2, "centre_eV": -2.6, "lower_mark_eV": -4.1, "upper_mark_eV": -0.1}, "Te 5s": {"electrons_per_atom": 1.7, "centre_eV": -12.02, "lower_mark_eV": -12.3, "upper_mark_eV": -11.7}, "Te 5p": {"electrons_per_atom": 5.0, "centre_eV": -3.64, "lower_mark_eV": -4.6, "upper_mark_eV": -2.9}}, "states_at_the_fermi_level_per_eV_per_atom": 0.32, "mean_states_per_eV_per_atom_in_ranges_from_the_fermi_level": {"−1.5 to 0 eV": 0.11, "−0.3 to 0 eV": 0.3, "0 to 0.3 eV": 0.4, "0 to 1.5 eV": 1.8}, "shares_at_the_fermi_level_percent": {"La 5d": 58, "Sr 4d": 20, "La 4f": 9, "Te 5p": 7, "the rest": 5}, "states_at_the_fermi_level_per_eV_per_atom_of_its_element": {"Sr 4d": 0.2, "La 5d": 1.12, "La 4f": 0.18, "Te 5s": 0.002, "Te 5p": 0.046}}, "ground_state": {"method": "r²SCAN+rVV10", "program": "our DFT code", "energy_above_hull_meV_per_atom": 30, "magnetic_order": "none"}, "notes_on_the_results": {"notes": ["Part of La 5d lies far down, among the s bands, which pull its lower mark down to −8.6 eV, and can pull its centre too, which comes out at −3.07 eV, so neither is given as a value.", "Within 1.5 eV of the Fermi level the density of states, per eV and atom and averaged over about 0.1 eV, is highest (5.24) at +1.10 eV. It stays above half of that from +0.93 to +1.28 eV. Unaveraged, it is under 0.002, as in a gap or a very light band, from about −2.24 to −0.79 eV."]}, "run_times": {"this_property": ["Our DFT code, r²SCAN+rVV10 single point with density of states, 2 runs (6 atoms, 243 k-points, 1,536-point k-mesh for the density of states): 19 s each on 16 vCPUs (Intel Xeon).", "Of these, the runs added for the analysis of the shells (methods run: r²SCAN+rVV10) used 5.1 vCPU-minutes.", "Of these, the runs added for the analysis of the Fermi level (methods run: r²SCAN+rVV10) used 5.1 vCPU-minutes.", "A calculation may also rest on runs that weren't added for it."]}}